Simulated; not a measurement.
{"formula": "TlMnCl3", "space_group": "Pm-3m", "property": "the elastic constants, and the bulk, shear and Young's moduli", "method": {"name": "small strains, starting from the crystal as relaxed in SCAN", "program": "VASP 6.6.1", "run_in": "SCAN", "as_run": ["VASP strained the relaxed crystal, in SCAN."], "in_general": "The cell is strained slightly along each independent direction, its atoms are relaxed, and the elastic constants are read from the stresses, in the ground state's own method and magnetic order. The moduli are Hill's means for a dense polycrystal at 0 K. They say how a perfect crystal gives at first, and nothing of when it yields or breaks. Our DFT code, VASP or ABINIT gives the forces and stresses, and our own scripts fit the constants to them. Outside our DFT code they also relax the atoms, and they correct VASP's stress for its cutoff."}, "notes": ["VASP strained the relaxed crystal, in SCAN."], "structure": {"cell": {"a": 4.981}, "sites": [["Tl", "1a", 0, 0, 0], ["Mn", "1b", 0.5, 0.5, 0.5], ["Cl", "3c", 0, 0.5, 0.5]], "relaxed_in": "SCAN", "starting_structure": "a calculated one from the Materials Project"}, "values": {"bulk_modulus_in_GPa": 41, "shear_modulus_in_GPa": 20, "Young's_modulus_in_GPa": 52}, "notes_on_the_results": {"notes": ["Elastic constants in GPa (atoms relaxed under strains of about 1%): C₁₁ = 71.4, C₁₂ = 26.5, C₄₄ = 18.4.", "A polycrystal, by Hill's mean: bulk modulus 41.4 GPa, shear modulus 20.0 GPa, Young's modulus 51.6 GPa, Poisson's ratio 0.29."]}, "run_times": {"this_calculation": ["The learned potential PET-OMat, finite-difference Hessian to precondition DFT's relaxation, 3 runs (10 atoms): 1 s each on 4 vCPUs (Intel Xeon), summing to 3 s.", "VASP, SCAN relaxation in a fixed cell for the elastic constants, 3 runs (10 atoms, 4×4×4 k-mesh, spin-polarised, 1 step): 4.2 to 6.8 min each on 16 vCPUs, summing to 16 min.", "Together these used 4.4 vCPU-hours."]}}